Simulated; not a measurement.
{"formula": "Ba3Ir2O7", "space_group": "I4/mmm", "property": "band gap", "method": {"name": "HSE06, without phonons or spin–orbit coupling", "program": "dft", "known_error": "In our tests HSE06 left no gap in two magnets that are measured to have one of about 1 eV or more."}, "notes": ["The calculation keeps the crystal's symmetry, so it could miss a gap that needs orbitals or charges to order, or atoms to pair.", "Spin–orbit coupling, which is left out, can open a gap in a partly filled 4d or 5d shell.", "An atomic sphere holds only a third to three quarters of a 4d or 5d ion's spin.", "The remaining notes are on the crystal's structure and ground state.", "Without a U, r²SCAN can turn an insulating oxide or halide with moments into a metal.", "The magnetic orders were compared without spin–orbit coupling, which is strong on Ir, and can change which is lowest.", "r²SCAN can give a metal moments that are too large, or that the real one lacks, and can choose the wrong order."], "values": {"band_gap_eV": 0.0, "sizes_of_the_largest_moments_within_atomic_spheres_μB": {"Ir": 0.45, "O": 0.14}}, "structure": {"cell": {"a": 4.014, "c": 21.484}, "sites": [["Ba", "2a", 0, 0, 0], ["Ba", "4e", 0, 0, 0.1842], ["Ir", "4e", 0, 0, 0.4037], ["O", "2b", 0, 0, 0.5], ["O", "4e", 0, 0, 0.3095], ["O", "8g", 0, 0.5, 0.0958]], "relaxed_in": "r²SCAN", "starting_structure": "a calculated one from the Alexandria database"}, "ground_state": {"method": "r²SCAN", "program": "dft", "energy_above_hull_meV_per_atom": 55, "band_gap_eV": 0.0, "band_gap_with_spin_orbit_eV": 0.0, "magnetic_order": "antiferromagnetic"}, "notes_on_the_results": {"notes": ["The remaining notes are on the crystal's structure and ground state.", "Spin–orbit coupling takes the ground state's largest spin moment from 0.34 to 0.13 μB."]}, "run_times": {"this_property": ["HSE06 single point with band energies, 2 runs (12 atoms, 147 k-points, bands at 6 k-points, spin-polarised): 5.9 to 6.8 min each on 16 vCPUs (AMD EPYC).", "PBEsol+U single point (12 atoms, 25 k-points, spin-polarised): 83 s on 4 vCPUs (Intel Xeon 6975P-C).", "PBEsol+U search for the lowest filling of the orbitals (12 atoms, 25 k-points, spin-polarised, light settings): 3.8 min on 4 vCPUs (AMD EPYC 7R43).", "PBEsol+U single point, 3 runs (12 atoms, 25 k-points, spin-polarised): 9 to 13 s each on 4 vCPUs (Intel Xeon), summing to 34 s.", "Together these used 3.8 vCPU-hours."]}}